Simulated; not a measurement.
{"formula": "Ti(N3)Cl3", "space_group": "P-1", "property": "lattice thermal conductivity", "of": {"temperature_K": 300}, "method": {"name": "the phonons' Boltzmann equation with three-phonon, four-phonon and isotope scattering, and wave-like tunnelling between branches, on forces from r²SCAN+rVV10", "program": "The DFT code, phono3py 4.13 and FourPhonon 1.3, with our own scripts for the force constants", "known_error": "In our tests near 300 K, some in PBEsol, crystals that were too anharmonic for this method or had imaginary modes came out at 0.3 to 4 times the measured value."}, "notes": ["An element's sites are numbered in the order in which the structure lists them.", "Wavevectors q are in the reciprocal axes of the conventional cell.", "The remaining notes are on the crystal's structure and ground state.", "r²SCAN makes azides too stable beside N₂. So an azide can seem stable though the real one would release energy by giving off N₂.", "The gap in r²SCAN+rVV10 is typically 20 to 30% too narrow, by our tests."], "caution": "Some of these results are doubtful; see the notes after them.", "values": {"conductivity_W_per_m_K": null}, "structure": {"cell": {"a": 5.783, "b": 6.569, "c": 7.461, "alpha": 87.66, "beta": 82.78, "gamma": 79.11}, "sites": [["Ti", "2i", 0.2184, 0.4309, 0.1362], ["N", "2i", 0.1102, 0.3852, 0.8783], ["N", "2i", 0.2136, 0.2529, 0.7697], ["N", "2i", 0.3107, 0.1323, 0.6702], ["Cl", "2i", 0.1189, 0.1445, 0.2554], ["Cl", "2i", 0.2617, 0.583, 0.3857], ["Cl", "2i", 0.3922, 0.7351, 0.9621]], "relaxed_in": "r²SCAN+rVV10", "starting_structure": "a measured one from the Crystallography Open Database"}, "ground_state": {"method": "r²SCAN+rVV10", "program": "dft", "energy_above_hull_meV_per_atom": 268, "magnetic_order": "none"}, "notes_on_the_results": {"notes": ["The conductivity isn't settled, since the calculation gives its phonons a mean width of 13.0% of their frequencies, which is too wide for the method, whose limit is 8%. That width may be the method's error, since the crystal has stiff bonds, with phonons up to 2222 cm⁻¹, and where such bonds swing, as in a molecular ion, this method can overstate four-phonon scattering. Without four-phonon scattering, whose calculated rates are unsure once they are so high, the mean width would be 3.4%. The fitted force constants give no imaginary phonon.", "Much of the heat would pass by tunnelling between modes, which this method overestimates in a crystal of weakly bound layers, chains or molecules. The solution itself came to 0.73 W/(m K), as a mean over directions. That and the figures below may be far off, and count as no values. In our tests, crystals that were too anharmonic mostly came out at 0.4 to 0.9 times their measured conductivities, but CuI at 4 times. The force constants were fitted to the forces in 142 randomly displaced supercells, with Born charges found by perturbation theory with r²SCAN.", "By direction, the solution came to 1.09 W/(m K) along a, 0.50 along b and 0.59 along c, and its principal values are 0.39, 0.68 and 1.11. The lowest lies 35° from the normal to a and c. The lowest isn't settled, since much of it is tunnelling between modes, which this method overestimates across weakly bound layers or chains. The middle principal value, 0.68, may be too high, since 56% of it is tunnelling between modes, which this method overestimates across weakly bound chains or molecules.", "The heat capacity is 1.64 MJ/(m³ K). In displacements as large as classical thermal motion's, the cubic forces are 16% of the harmonic ones. The strongest bonds set that figure, which says little of a loosely held atom. Over all the modes, most of which carry little heat, the phonons' widths are on average 13.0% of their frequencies, and would be 3.4% without four-phonon scattering. Four-phonon collisions make 35% of the scattering of those that carry the heat.", "Half of the heat is carried by phonons below 36 cm⁻¹, and nine tenths below 244, in a spectrum that reaches 2222 and whose widest gap runs from 1317 to 2202. Half is carried by free paths of over 7.0 nm, in modes that hold 0.73% of the heat capacity. Half is carried by phonons that are faster than 2.0 km/s, and half by those that live longer than 3.0 ps. These medians follow whichever modes still carry the heat, so more scattering can raise them.", "By frequency, in steps of 50 cm⁻¹ from zero, the shares of the heat are 73, 11, 3, 3, 1, 0, 1, 0 and 4%, with 4% above 450. By branch, counted from the lowest at each wavevector, the first 6 carry 19, 27, 33, 2, 1 and 1%, and the other 36 together 17%.", "These are the 8 modes with the largest shares of the heat on this mesh of 567 wavevectors, each with its number of equivalent wavevectors, its frequency, speed and lifetime, and their joint share: branch 3 at q = (1/9, 0, 0), ×2, 29 cm⁻¹, 4.3 km/s, 11 ps, 4.7%; branch 2 at q = (1/9, 0, 0), ×2, 18 cm⁻¹, 2.8 km/s, 18 ps, 3.2%; branch 3 at q = (1/9, 1/9, 1/7), ×2, 36 cm⁻¹, 4.2 km/s, 6.9 ps, 2.4%; branch 2 at q = (0, 0, 1/7), ×2, 16 cm⁻¹, 2.6 km/s, 15 ps, 2.3%; branch 3 at q = (1/9, 0, 1/7), ×2, 36 cm⁻¹, 4.0 km/s, 6.7 ps, 2.3%; branch 3 at q = (1/9, 1/9, 0), ×2, 33 cm⁻¹, 4.3 km/s, 4.9 ps, 1.9%; branch 3 at q = (0, 0, 1/7), ×2, 18 cm⁻¹, 2.9 km/s, 10 ps, 1.9%; branch 3 at q = (1/9, 0, −1/7), ×2, 35 cm⁻¹, 3.5 km/s, 5.9 ps, 1.3%. The modes nearest Γ also stand for the longer waves that the mesh misses, so their shares, and those of the lowest frequencies, depend on the mesh. The four-phonon rates are sampled at random, so the lifetime and share of a mode that is scattered mostly that way can be far off.", "It would be 46% higher without four-phonon scattering, 1% higher with one isotope of each element, and the same by relaxation times, which treat every collision as resisting the flow. Tunnelling between modes gives 39% of it, or 0.29 W/(m K), which is left out of the shares of the heat above. Our own correction for the longest sound waves, which phono3py's mesh samples poorly, gives 9% of the conductivity. In grains of 100 nm, whose walls scatter every phonon, it is 0.67 W/(m K), or 92% as much. That includes 0.29 W/(m K) of tunnelling, which was calculated again with the walls' scattering added to the modes' widths. Of the heat in those grains, tunnelling aside, half is carried below 37 cm⁻¹ and nine tenths below 349, and the lowest three branches carry 76%. Tunnelling isn't calculated again for the mean values without four-phonon scattering and with one isotope of each element, but is held at 0.29 W/(m K).", "By the fitted force constants, the lowest optical mode at Γ is 66 cm⁻¹, with 71% of its kinetic energy on Cl (33% on Cl2 and 28% on Cl1), 16% on Ti and 13% on N; and the lowest mode of the waves that double the cell, at q = (0, 0, 1/2), is 23 cm⁻¹, with 51% of its kinetic energy on Cl (22% on Cl3 and 18% on Cl1), 29% on Ti and 20% on N. Under 40 cm⁻¹ the fit can be off by tens of cm⁻¹, and can hide a weak instability. A mode can be low because its atoms are heavy, so these shares needn't show which atom is held most loosely.", "At 300 K its phonons are strongly damped. Heat then also shifts their frequencies, which is left out, and can change the value by a third or more. The widths and the four-phonon share may be too high, and the conductivity too low, since the crystal has stiff bonds, with phonons up to 2222 cm⁻¹, and where such bonds swing, as in a molecular ion, this method can overstate four-phonon scattering.", "A separate calculation of its harmonic spectrum, by frozen waves, found no imaginary mode at its own wavevectors."]}, "run_times": {"this_property": ["Drawing of randomly displaced supercells: 2 s on 4 vCPUs (AMD EPYC).", "r²SCAN+rVV10 single point, 130 runs: from 5 s (56 atoms, 4 k-points) to 17 s (56 atoms, 2×2×2 k-mesh) on 16 vCPUs, summing to 21 min.", "r²SCAN+rVV10 single point, 16 runs (42 atoms, 4 k-points): 10 to 15 s each on 4 vCPUs (AMD EPYC), summing to 3.3 min.", "r²SCAN DFPT permittivity and Born charges with their ground state (14 atoms, 60 k-points, further k-points of its own for the field's response): 13 s on 16 vCPUs (AMD EPYC).", "phono3py and FourPhonon, phonon Boltzmann transport with three-phonon scattering and randomly sampled four-phonon processes, after a fit of force constants to given forces (14 atoms, 567 three-phonon q-points): 12 min on 16 vCPUs (AMD EPYC).", "Together these used 8.9 vCPU-hours."]}}